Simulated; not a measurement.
{"formula": "Ca2LaYS4", "space_group": "P2/m", "property": "band gap", "method": {"name": "HSE06, without phonons or spin–orbit coupling", "program": "dft", "known_error": "In our tests HSE06 closed several narrow gaps, of up to 0.3 eV, and an optical one of 0.75 eV. A zero can also be false where the real crystal has a lower symmetry."}, "notes": ["The calculation keeps the crystal's symmetry, so it could miss a gap that needs orbitals or charges to order, or atoms to pair."], "values": {"band_gap_eV": 0.0}, "structure": {"cell": {"a": 6.955, "b": 4.002, "c": 7.03, "beta": 109.12}, "sites": [["Ca", "1a", 0, 0, 0], ["Ca", "1e", 0.5, 0.5, 0], ["La", "1f", 0, 0.5, 0.5], ["Y", "1g", 0.5, 0, 0.5], ["S", "2m", 0.2624, 0, 0.7573], ["S", "2n", 0.2595, 0.5, 0.2502]], "relaxed_in": "r²SCAN", "starting_structure": "a calculated one from the Alexandria database"}, "ground_state": {"method": "r²SCAN", "program": "dft", "energy_above_hull_meV_per_atom": 52, "band_gap_eV": 0.0, "magnetic_order": "none"}, "run_times": {"this_property": ["HSE06 single point with band energies (8 atoms, 80 k-points, bands at 9 k-points): 20 s on 16 vCPUs (AMD EPYC)."]}}